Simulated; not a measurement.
{"formula": "Zn3MnSe4", "space_group": "I-42m", "property": "relaxed structure and formation energy", "method": {"name": "r²SCAN", "program": "dft", "known_error": "On compounds other than oxides and halides in our tests, it missed measured formation enthalpies by 0.06 eV per atom and volumes by 1.6% on average. Its competing phases and elements may have used any of our builds. Put on one zero, their energies agreed within 0.13 meV per atom in nine of ten, but about one magnetic run in fifty ended in another state."}, "notes": ["A learned potential took the relaxation's first steps, and DFT finished it. No distortion of lower symmetry was looked for, except any that an order of spins or orbitals brings, so the crystal may be unstable against one.", "The hull is built from a list of measured and predicted phases of these elements, in the same method. Most of those were relaxed by a learned potential and then loosely by DFT, which in a few left the potential's cell as it was.", "In our tests the cohesive energies of 22 transition metals missed by 0.4 eV per atom on average, and a compound carries its elements' errors in proportion.", "A label such as Zn1 counts that element's sites, in the structure's order.", "The formation energy is relative to hcp Zn, antiferromagnetic δ-Mn (lower in r²SCAN than its usual form) and trigonal Se.", "Our list of phases has no other structure of this formula, so none was compared.", "Its gap is called direct or indirect in the zone of the magnetic cell, which is twice as large as the crystal's primitive cell and folds its bands.", "r²SCAN can choose the wrong magnetic order, or give one to a crystal that really has none."], "caution": "Some of these results are doubtful; see the notes after them.", "values": {"formation_energy_eV_per_atom": -0.861, "energy_above_hull_meV_per_atom": 12, "cohesive_energy_eV_per_atom": 3.08, "band_gap_eV": 1.86, "gap_is_direct": true, "least_direct_gap_eV": 1.86, "density_g_per_cm3": 5.04, "volume_Å3_per_atom": 23.37, "magnetic_order": "antiferromagnetic", "kind_of_order_is_decided_in_this_method": true, "net_moment_μB_per_formula_unit": 0.0, "dimensions_of_bonding": 3, "is_polar": false, "nearest_neighbours_Å": {"Zn–Se": 2.45, "Mn–Se": 2.53}, "neighbours": {"Zn1": "4 Se at 2.45 Å [ZnSe₄ tetrahedron]", "Zn2": "4 Se at 2.46 Å [ZnSe₄ tetrahedron]", "Mn": "4 Se at 2.53 Å [MnSe₄ tetrahedron]", "Se": "3 Zn (1 at 2.45 and 2 at 2.46 Å) and 1 Mn at 2.53 Å"}, "lowest_mixture_of_other_formulas": [{"formula": "ZnSe", "space_group": "F-43m", "share_of_atoms": 0.75, "formation_energy_eV_per_atom": -0.851, "structure_is_from": "the Materials Project"}, {"formula": "MnSe", "space_group": "F-43m", "share_of_atoms": 0.25, "formation_energy_eV_per_atom": -0.94, "structure_is_from": "the Materials Project"}], "energy_above_that_mixture_meV_per_atom": 12}, "structure": {"cell": {"a": 5.72, "c": 11.429}, "sites": [["Zn", "2a", 0, 0, 0], ["Zn", "4d", 0, 0.5, 0.25], ["Mn", "2b", 0, 0, 0.5], ["Se", "8i", 0.2444, 0.2444, 0.1273]], "relaxed_in": "r²SCAN", "before_relaxation": {"source": "a guess, made by putting other elements into another crystal's structure, and relaxing or resizing it with learned potentials", "space_group": "I-42m", "cell": {"a": 5.721, "c": 11.436}, "sites": [["Zn", "2a", 0, 0, 0], ["Zn", "4d", 0, 0.5, 0.25], ["Mn", "2b", 0, 0, 0.5], ["Se", "8i", 0.2443, 0.2443, 0.1272]]}}, "notes_on_the_results": {"notes": ["Through its 4 Se, each Zn shares corners with 8 Zn (Zn–Se–Zn 110 to 111°) and 4 Mn. Through its 4 Se, Mn shares corners with 12 Zn.", "The MnSe in the mixture lies 40 meV per atom below its usual form, which is in space group Fm-3m (COD 1541251).", "The relaxed crystal is itself among the listed phases, one built by analogy with a form of MgZn₃Se₄.", "Without a U, the gap in r²SCAN of a compound with moments on an open d shell can be several times too narrow."]}, "run_times": {"relaxation_and_ground_state": ["The learned potential PET-OMat, first guess at the structure, which DFT may not use (8 atoms): 7 s on 4 vCPUs (Intel Xeon).", "r²SCAN single point, 9 runs (spin-polarised): from 10 s (8 atoms, 64 k-points, light settings) to 26 s (8 atoms, 200 k-points) on 4 vCPUs (AMD EPYC), summing to 2.4 min.", "r²SCAN single point (16 atoms, 128 k-points, spin-polarised): 26 s on 16 vCPUs (AMD EPYC).", "r²SCAN relaxation (8 atoms, 75 k-points, spin-polarised, 5 steps): 20 s on 4 vCPUs (AMD EPYC).", "r²SCAN single point with band energies, 2 runs (16 atoms, 128 k-points, spin-polarised): 29 s (bands at 21 k-points) and 48 s (bands at 67 k-points) on 16 vCPUs (AMD EPYC).", "Together these used 39 vCPU-minutes."]}}